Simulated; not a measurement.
{"formula": "La3FeBi", "space_group": "Amm2", "property": "relaxed structure and formation energy", "method": {"name": "r²SCAN+rVV10", "program": "our DFT code", "known_error": "On compounds with a large volume per atom in our tests, it missed measured formation enthalpies by 0.06 eV per atom and volumes by 1.7% on average. Its competing phases and elements may have used any of our builds. Put on one zero, their energies agreed within 0.13 meV per atom in nine of ten, but about one magnetic run in fifty ended in another state."}, "notes": ["The values with spin–orbit coupling rest on a further run, with no atom moved and the spins started along c. All the others leave it out. In our tests on six compounds, our DFT code and VASP differed by 0.01 eV per atom on average in the coupling's effect on the formation energy.", "The hull is built from a list of measured and predicted phases of these elements, in the same method. Most of those were relaxed by a learned potential and then loosely by DFT, which in a few left the potential's cell as it was.", "In our tests the cohesive energies of 22 transition metals missed by 0.4 eV per atom on average, and a compound carries its elements' errors in proportion.", "Without spin–orbit coupling, which lowers free atoms of Tl, Pb, Bi and Po, the cohesive energy is too high.", "The states at the Fermi level are averaged over about 0.1 eV.", "A label such as La1 counts that element's sites, in the structure's order.", "The formation energy is relative to double hcp La, ferromagnetic bcc Fe and rhombohedral Bi.", "r²SCAN puts the magnetic metals Cr, Fe and Co too low in energy beside many of their compounds, so one that has been made can seem unstable, most of all where that element is among its competing phases. In our tests, the formation energies of CoSb, Co₂P, Zr₂Co, HfCo₂, FeGe, FeSi and Cr₃Si lay about 0.1 to 0.2 eV per atom above measured ones, but those of Pt's alloys with Cr or Fe (CrPt₃, FePt, FePt₃ and Fe₃Pt) lay about as far below.", "r²SCAN+rVV10 can give a metal moments that are too large, or that the real one lacks, and can choose the wrong order."], "caution": "Some of these results are doubtful; see the notes after them.", "structure": {"cell": {"a": 4.707, "b": 14.674, "c": 8.675}, "sites": [["La", "2a", 0, 0, 0], ["La", "2b", 0.5, 0, 0.3179], ["La", "4d", 0, 0.2042, 0.3432], ["La", "4e", 0.5, 0.1092, 0.6739], ["Fe", "2a", 0, 0, 0.4056], ["Fe", "2a", 0, 0, 0.6691], ["Bi", "4e", 0.5, 0.174, 0.053]], "relaxed_in": "r²SCAN+rVV10", "before_relaxation": {"source": "a calculated one from the Alexandria database", "space_group": "Pm", "cell": {"a": 8.647, "b": 4.547, "c": 8.719, "beta": 119.31}, "sites": [["La", "1a", 0, 0, 0], ["La", "1a", 0.1778, 0, 0.5589], ["La", "1a", 0.5586, 0, 0.1489], ["La", "1b", 0.3358, 0.5, 0.3256], ["La", "1b", 0.5863, 0.5, 0.8085], ["La", "1b", 0.7993, 0.5, 0.5827], ["Fe", "1a", 0.4453, 0, 0.4236], ["Fe", "1a", 0.6837, 0, 0.7051], ["Bi", "1b", 0.2378, 0.5, 0.8842], ["Bi", "1b", 0.899, 0.5, 0.2503]]}}, "values": {"formation_energy_eV_per_atom": -0.432, "energy_above_hull_meV_per_atom": 126, "cohesive_energy_eV_per_atom": 4.46, "band_gap_eV": 0.0, "states_at_fermi_level_per_eV_per_atom": 0.64, "unenhanced_sommerfeld_coefficient_mJ_per_K2_per_mol_of_atoms": 1.51, "density_g_per_cm3": 7.56, "volume_Å3_per_atom": 29.96, "magnetic_order": "antiferromagnetic", "kind_of_order_is_decided_in_this_method": true, "net_moment_μB_per_formula_unit": 0.0, "formation_energy_with_spin_orbit_eV_per_atom": -0.422, "band_gap_with_spin_orbit_eV": 0.0, "states_at_fermi_level_with_spin_orbit_per_eV_per_atom": 0.65, "dimensions_of_bonding": 3, "is_polar": true, "nearest_neighbours_Å": {"Fe–Fe": 2.29, "La–Fe": 2.47, "La–Bi": 3.35}, "neighbours": {"La1": "2 Fe at 2.87 and 3.52 Å, 4 Bi at 3.50 Å and 6 La (2 at 3.63 and 4 at 4.01 Å)", "La2": "2 Fe at 2.47 Å (144° apart), 2 Bi at 3.44 Å and 8 La (2 at 3.48, 2 at 3.63 and 4 at 3.82 Å)", "La3": "1 Fe at 3.04 Å, 4 Bi at 3.47 Å and 6 La (2 at 3.82, 2 at 3.90 and 2 at 3.96 Å)", "La4": "2 Fe at 2.85 Å (111° apart), 8 La (2 at 3.21 to 3.48 and 6 at 3.90 to 4.01 Å) and 2 Bi at 3.35 and 3.42 Å [2 more Fe at 3.68 Å]", "Fe1": "1 Fe at 2.29 Å and 5 La (2 at 2.47, 2 at 3.04 and 1 at 3.52 Å)", "Fe2": "1 Fe at 2.29 Å and 5 La (4 at 2.85 and 1 at 2.87 Å)", "Bi": "9 La at 3.35 to 3.50 Å"}, "lowest_mixture_of_other_formulas": [{"formula": "La2Bi", "space_group": "I4/mmm", "share_of_atoms": 0.6, "formation_energy_eV_per_atom": -0.93, "structure_is_from": "the Materials Project"}, {"formula": "Fe", "share_of_atoms": 0.2}, {"formula": "La", "share_of_atoms": 0.2}], "energy_above_that_mixture_meV_per_atom": 126}, "notes_on_the_results": {"notes": ["DFT reaches this structure both by itself and after a learned potential has taken the relaxation's first steps. No distortion of lower symmetry was looked for, except any that an order of spins or orbitals brings, so the crystal may be unstable against one.", "The crystal's relaxation began in space group Pm with 10 atoms in the primitive cell, and ended within 0.03 Å of the higher symmetry of space group Amm2.", "Another structure of this formula, one from OQMD in space group R3m, lies 8 meV per atom above the crystal.", "Against the structure on which the magnetic orders were first compared, the lowest one's relaxation strains the crystal by up to 2.7% and shifts atoms by up to 0.07 Å."]}, "run_times": {"relaxation_and_ground_state": ["The learned potential PET-OMat, first guess at the structure, which DFT may not use (10 atoms): 13 s on 4 vCPUs (AMD EPYC).", "Our DFT code, r²SCAN+rVV10 single point, 2 runs (10 atoms, 32 k-points, spin-polarised): 54 to 73 s each on 4 vCPUs (Intel Xeon).", "Our DFT code, r²SCAN+rVV10 single point, 23 runs: from 14 s (10 atoms, 144 k-points, spin-polarised, light settings) to 4.2 min (20 atoms, 72 k-points, spin-polarised, light settings) on 16 vCPUs, summing to 24 min.", "Our DFT code, r²SCAN+rVV10 relaxation, 10 runs: from 43 s (10 atoms, 54 k-points, spin-polarised, 5 steps) to 3.5 min (10 atoms, 120 k-points, spin-polarised, 10 steps) on 16 vCPUs, summing to 21 min.", "Our DFT code, r²SCAN+rVV10 single point with band energies (20 atoms, 144 k-points, bands at 72 k-points, spin-polarised): 5.7 min on 16 vCPUs (Intel Xeon).", "Our DFT code, r²SCAN+rVV10 single point with density of states (20 atoms, 32 k-points, 256-point k-mesh for the density of states, spin-polarised): 2.1 min on 16 vCPUs (Intel Xeon).", "Our DFT code, r²SCAN+rVV10+SOC single point with density of states (20 atoms, 32 k-points, 256-point k-mesh for the density of states): 6.2 min on 16 vCPUs (Intel Xeon).", "Together these used 16 vCPU-hours."]}}